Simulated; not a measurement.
{"formula": "Co5IrGa6", "space_group": "Cmmm", "property": "magnetic moments under pressure", "method": {"name": "r²SCAN, from cells of slightly less and more volume with the shape and atoms relaxed, at 0 K", "program": "dft", "known_error": "In our tests of r²SCAN on three strongly magnetic metals, the net moment's fall with pressure was within 12% of the measured one in two of them, but three times too small in YFe₂, and in 29 crystals whose d ln m/d ln V was 1 or more, another meta-GGA found no magnetic order in half, and typically differed by a factor of two in the rest."}, "notes": ["The values leave out spin–orbit coupling.", "The remaining notes are on the crystal's structure and ground state.", "r²SCAN puts the magnetic metals Cr, Fe and Co too low in energy beside many of their compounds, so one that has been made can seem unstable, most of all where that element is among its competing phases.", "r²SCAN can give a metal moments that are too large, or that the real one lacks, and can choose the wrong order."], "values": {"log_moment_slope_with_log_volume": 2.62, "hydrostatic_bulk_modulus_GPa": 188}, "structure": {"cell": {"a": 4.119, "b": 12.353, "c": 5.71}, "sites": [["Co", "2a", 0, 0, 0], ["Co", "4i", 0, 0.3327, 0], ["Co", "4j", 0, 0.334, 0.5], ["Ir", "2d", 0, 0, 0.5], ["Ga", "4l", 0, 0.5, 0.2381], ["Ga", "8n", 0, 0.1705, 0.2455]], "relaxed_in": "r²SCAN", "starting_structure": "a calculated one from the Alexandria database"}, "ground_state": {"method": "r²SCAN", "program": "dft", "energy_above_hull_meV_per_atom": 24, "magnetic_order": "ferrimagnetic"}, "notes_on_the_results": {"notes": ["With 2% less and more volume (steps of 0.02 in ln V), and the shape and atoms relaxed, in the same magnetic order, the pressure changes by +3.95 and −3.58 GPa, which is a bulk modulus of 188 GPa. Each 1% of volume changes a by 0.35%, b by 0.35% and c by 0.30%.", "The integral of the spin density's size, which is 0.40 μB per atom, changes by −5.16% when squeezed and by +5.31% when stretched, so d ln m/d ln V is 2.62. The net moment changes by +0.011 and −0.005 μB per formula unit."]}, "run_times": {"this_property": ["r²SCAN relaxation in a fixed cell, 8 runs (12 atoms, 576 k-points, spin-polarised): from 11 s (1 step) to 69 s (3 steps) on 16 vCPUs, summing to 5.0 min."]}}